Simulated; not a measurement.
{"formula": "SmB3O6", "space_group": "C2/c", "property": "lattice thermal conductivity", "of": {"temperature_K": 300}, "method": {"name": "the phonons' Boltzmann equation with three-phonon, four-phonon and isotope scattering, and wave-like tunnelling between branches, on forces from r²SCAN", "program": "Our DFT code, phono3py 4.13 and FourPhonon 1.3, with our own scripts for the force constants", "known_error": "In our test of r²SCAN near 300 K on 44 crystals that are bonded in three dimensions, it lay typically 13% above single crystals' measured values and 50% above polycrystals', and one in ten was off by a factor of 2."}, "notes": ["The conductivity is a mean over directions, for the perfect lattice as it is at 0 K, whether or not that survives to this temperature.", "The force constants were fitted to the forces in 70 randomly displaced supercells, with Born charges found by perturbation theory in our DFT code with r²SCAN.", "The strongest bonds set the cubic forces' share, which says little of a loosely held atom.", "The carriers' medians are weighted by the heat that each mode carries, and that of the free path needn't be the product of the other two. These medians follow whichever modes still carry the heat, so more scattering can raise them.", "The carriers' speed along a direction is only its part that way, and the figures that name no direction are of the mean.", "Branches are counted from the lowest at each wavevector.", "The phonons' mesh has 350 wavevectors, and a listed mode's share of the heat is that of all its equivalent wavevectors together. The modes nearest Γ also stand for the longer waves that the mesh misses, so their shares, and those of the lowest frequencies, depend on the mesh.", "Tunnelling between branches is in the conductivity, and is left out of the shares of the heat and of the medians.", "The 4f levels of Sm, which scatter phonons and hold heat in a real crystal, are left out.", "An element's sites are numbered in the order in which the structure lists them.", "Wavevectors q are in the reciprocal axes of the conventional cell.", "Our tests of these vibrations against measurement had no crystal with a partly filled 4f shell in the core.", "The remaining notes are on the crystal's structure and ground state.", "A real form can lie above another if it is made at high pressure or temperature. DFT can also misrank two forms, as r²SCAN puts rutile above anatase, and hcp Co above bcc.", "Sm is calculated as trivalent, with its 4f electrons held in the core, so their moment and levels are left out. Its PAW file is pslibrary's, regenerated with an added f projector that was set by agreement with VASP.", "Sm's empty 4f level may really lie below the conduction band, and narrow the gap.", "The gap in r²SCAN is usually too narrow, unless a real 4f level lies inside it."], "caution": "The crystal's structure or ground state is in some doubt; see the notes after the results.", "values": {"conductivity_W_per_m_K": 4.9, "conductivity_by_axis_W_per_m_K": {"a": 6.1, "b": 2.7, "c": 3.4}, "principal_conductivities_W_per_m_K": [2.7, 3.4, 8.6], "isotopically_pure_conductivity_W_per_m_K": 5.0, "conductivity_in_100_nm_grains_W_per_m_K": 4.1, "conductivity_by_axis_within_one_100_nm_grain_W_per_m_K": {"a": 5.2, "b": 2.2, "c": 2.8}, "frequency_below_which_heat_is_carried_in_100_nm_grains_cm-1": {"50%": 113, "90%": 653}, "percent_of_heat_by_the_lowest_three_branches_in_100_nm_grains": 49, "lattice_thermal_diffusivity_mm2_per_s": 2.1, "isochoric_heat_capacity_MJ_per_m3_K": 2.37, "heat_carriers": {"median_free_path_nm": 7.7, "median_speed_km_per_s": 3.4, "median_lifetime_ps": 3.3, "percent_of_heat_capacity_that_carries_half_the_heat": 2.8}, "heat_carriers_along_the_best_direction": {"median_speed_km_per_s": 3.0, "median_lifetime_ps": 1.6, "percent_of_heat_capacity_that_carries_half_the_heat": 4.4}, "heat_carriers_along_the_worst_direction": {"median_speed_km_per_s": 2.2, "median_lifetime_ps": 4.7, "percent_of_heat_capacity_that_carries_half_the_heat": 0.47}, "frequency_below_which_heat_is_carried_cm-1": {"50%": 90, "90%": 637}, "percent_of_heat_by_frequency_cm-1": {"0 to 100": 54, "100 to 200": 14, "200 to 300": 8, "300 to 400": 4, "400 to 500": 5, "500 to 600": 3, "600 to 700": 7, "700 to 800": 2, "over 800": 4}, "percent_of_heat_by_branch": {"1": 20, "2": 23, "3": 14, "4": 3, "5": 2, "6": 1, "7 to 60": 38}, "modes_that_carry_the_most_heat": [{"branch": 3, "at": "q = (0, 0, 1/7)", "equivalent_wavevectors": 2, "frequency_cm-1": 65, "speed_km_per_s": 6.8, "lifetime_ps": 11, "percent_of_heat": 2.5}, {"branch": 2, "at": "q = (0, 0, 1/7)", "equivalent_wavevectors": 2, "frequency_cm-1": 43, "speed_km_per_s": 5.1, "lifetime_ps": 18, "percent_of_heat": 2.3}, {"branch": 2, "at": "q = (1/5, 0, −1/7)", "equivalent_wavevectors": 2, "frequency_cm-1": 29, "speed_km_per_s": 4.1, "lifetime_ps": 26, "percent_of_heat": 2.1}, {"branch": 2, "at": "q = (1/5, 1/5, 0)", "equivalent_wavevectors": 4, "frequency_cm-1": 48, "speed_km_per_s": 3.6, "lifetime_ps": 18, "percent_of_heat": 2.0}, {"branch": 3, "at": "q = (1/5, 0, −1/7)", "equivalent_wavevectors": 2, "frequency_cm-1": 50, "speed_km_per_s": 5.9, "lifetime_ps": 11, "percent_of_heat": 1.8}, {"branch": 2, "at": "q = (0, 1/5, 0)", "equivalent_wavevectors": 2, "frequency_cm-1": 43, "speed_km_per_s": 4.9, "lifetime_ps": 12, "percent_of_heat": 1.5}, {"branch": 3, "at": "q = (1/5, 0, 0)", "equivalent_wavevectors": 2, "frequency_cm-1": 69, "speed_km_per_s": 7.1, "lifetime_ps": 5.7, "percent_of_heat": 1.4}, {"branch": 2, "at": "q = (1/5, 0, 0)", "equivalent_wavevectors": 2, "frequency_cm-1": 43, "speed_km_per_s": 5.1, "lifetime_ps": 11, "percent_of_heat": 1.4}], "heat_capacity_weighted_anharmonic_linewidth_percent_of_frequency": 1.8, "cubic_forces_at_classical_thermal_displacements_percent_of_harmonic": 13, "four_phonon_percent_of_heat_carrying_phonons_scattering": 13, "tunnelling_percent_of_conductivity": 9}, "structure": {"cell": {"a": 9.711, "b": 8.047, "c": 6.284, "beta": 126.3}, "sites": [["Sm", "4e", 0, 0.1995, 0.25], ["B", "4e", 0, 0.7796, 0.25], ["B", "8f", 0.2251, 0.4347, 0.0864], ["O", "8f", 0.1051, 0.1104, 0.7092], ["O", "8f", 0.1018, 0.3127, 0.9945], ["O", "8f", 0.2003, 0.4092, 0.503]], "relaxed_in": "r²SCAN", "starting_structure": "a measured one from the Crystallography Open Database"}, "ground_state": {"method": "r²SCAN", "program": "our DFT code", "energy_above_hull_meV_per_atom": 17, "magnetic_order_without_4f_moments": "none"}, "notes_on_the_results": {"notes": ["The direction of the lowest principal value lies along b.", "The conductivity would be 17% higher without four-phonon scattering, and 1% lower in the relaxation-time approximation.", "Our own correction for the longest sound waves, which phono3py's mesh samples poorly, gives 10% of the conductivity.", "The grains' walls are taken to scatter every phonon. The conductivity in grains includes 0.45 W/(m K) of tunnelling, which was calculated again with the walls' scattering added to the modes' widths. The values by axis within one grain include tunnelling.", "Tunnelling isn't calculated again for the mean values without four-phonon scattering and with one isotope of each element, but is held at 0.44 W/(m K).", "By the fitted force constants, the lowest optical mode at Γ is 105 cm⁻¹, moving the atoms mostly along c, with 73% of its kinetic energy on Sm and 24% on O (15% on O1); and the lowest mode of the waves that double the cell, at the zone-boundary point q = (1, 0, 0), is 34 cm⁻¹, moving the atoms mostly along a, with 52% of its kinetic energy on O (23% on O1 and 18% on O3) and 44% on Sm. Under 40 cm⁻¹ the fit can be off by tens of cm⁻¹, and can hide a weak instability. A mode can be low because its atoms are heavy, so these shares needn't show which atom is held most loosely.", "A separate calculation of its harmonic spectrum, by frozen waves, found no imaginary mode at its own wavevectors.", "The remaining notes are on the crystal's structure and ground state.", "The crystal lies 17 meV per atom above another structure of this formula, one from the Materials Project in space group Pnma."]}, "run_times": {"this_property": ["Drawing of randomly displaced supercells: 2 s on 4 vCPUs (AMD EPYC).", "Our DFT code, r²SCAN single point, 60 runs: from 5 s (60 atoms, 2×2×2 k-mesh) to 18 s (100 atoms, 9 k-points) on 16 vCPUs, summing to 9.9 min.", "Our DFT code, r²SCAN single point, 14 runs (4 k-points): from 11 s (60 atoms) to 22 s (80 atoms) on 4 vCPUs (AMD EPYC), summing to 4.3 min.", "Our DFT code, r²SCAN DFPT permittivity and Born charges with their ground state (20 atoms, 45 k-points): 66 s on 16 vCPUs (AMD EPYC).", "phono3py and FourPhonon, phonon Boltzmann transport with three-phonon scattering and randomly sampled four-phonon processes, after a fit of force constants to given forces (20 atoms, 350 three-phonon q-points): 4.6 min on 16 vCPUs (AMD EPYC).", "Together these used 4.4 vCPU-hours."]}}